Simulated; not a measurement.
{"formula": "La3Au3Sb4", "space_group": "I-43d", "property": "pair of antisites", "of": {"defect": "Au and Sb on each other's sites", "charge": 0}, "method": {"name": "r²SCAN+rVV10 supercell, relaxed in a fixed cell", "program": "dft", "known_error": "It wasn't checked against measurement; in our tests larger cells changed it by up to 0.52 eV, and may change it by more where the two atoms aren't neighbours or leave their sites."}, "notes": ["Two nearby atoms of unlike elements, from among Au, La and Sb, were exchanged in a supercell of 60 atoms that repeats every 10.2 Å, and all atoms were relaxed in the fixed cell.", "Only the neutral defect was calculated, though in a crystal with a gap a charged one may cost less.", "The values leave out spin–orbit coupling.", "The remaining notes are on the crystal's structure and ground state.", "Without spin–orbit coupling, a narrow gap in r²SCAN+rVV10 of a compound of Sb, Te, Hg or Tl can be too wide as well as too narrow.", "With spin–orbit coupling a gap in r²SCAN+rVV10 is usually too narrow, so it needn't be nearer the real one than the gap without."], "caution": "The crystal's structure or ground state is in some doubt; see the notes after the results.", "structure": {"cell": {"a": 10.158}, "sites": [["La", "12a", 0.375, 0, 0.25], ["Au", "12b", 0.875, 0, 0.25], ["Sb", "16c", 0.0846, 0.0846, 0.0846]], "relaxed_in": "r²SCAN+rVV10", "starting_structure": "a calculated one from the Materials Project"}, "values": {"energy_to_exchange_two_nearby_atoms_eV": 3.83}, "ground_state": {"method": "r²SCAN+rVV10", "program": "dft", "energy_above_hull_meV_per_atom": 0, "magnetic_order": "none"}, "notes_on_the_results": {"notes": ["The cheapest pair that stays exchanged is Au–Sb (4.56 Å), whose exchange takes 3.83 eV.", "The mean distance to the atoms that were nearest to each site goes from 2.98 to 3.15 Å with Sb on Au's site (4 La and 4 Sb, which end at 2.95 to 3.42 Å) and from 2.84 to 2.81 Å with Au on Sb's site (3 Au).", "The crystal's gap in r²SCAN+rVV10 is 0.75 eV, and the swap leaves 4.0 electrons in it, about 0.4 eV above the valence band (from 0.2 to 0.7 eV in this cell), and 2.0 empty states in it, about 0.6 eV above the valence band. Further filled levels lie up to about 0.1 eV above the valence band.", "A learned potential (PET-OMat) gave DFT its first guesses, and found no other low minimum by pushing the atoms around this pair, leaving aside any in which it goes back. Also relaxed: La–Sb (3.50 Å), 1.06 eV higher; La–Sb (3.53 Å), 1.33 eV higher. Au–La (3.11 Å) and Au–Sb (2.84 Å) don't count, since on relaxing one of the two atoms goes back to its own site. But the exchange of Au–La (3.11 Å) then leaves another defect, with an atom of Au 3.0 Å from the nearest Au site. That takes only about 1.2 eV, on the relaxation's k-points and with no further check, so the crystal may disorder more easily than its swap suggests. Further pairs were relaxed only with that potential, which puts Au–La (5.68 Å) and Au–La (5.08 Å) higher, though it can misrank them.", "The remaining notes are on the crystal's structure and ground state.", "The ground state's band edges weren't searched for again with spin–orbit coupling, so its gap with that may be too wide."]}, "run_times": {"this_property": ["The learned potential PET-OMat, relaxations of a supercell with an antisite pair, 2 runs (60 atoms): 33 s (4 defect positions) and 44 s (3 defect positions) on 16 vCPUs (AMD EPYC).", "r²SCAN+rVV10 relaxation in a fixed cell, 7 runs (60 atoms, 9 k-points): from 37 s (4 steps) to 5.4 min (21 steps) on 16 vCPUs, summing to 19 min.", "r²SCAN+rVV10 single point, 12 runs (60 atoms): from 81 s to 3.3 min (both of those: 32 k-points) on 16 vCPUs, summing to 27 min.", "r²SCAN+rVV10 single point (20 atoms, 96 k-points): 32 s on 4 vCPUs (AMD EPYC).", "Together these used 13 vCPU-hours.", "Its runs, timed or not, include those on the perfect crystal."]}}